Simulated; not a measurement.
{"property": "capture of carriers at a defect's level", "host": "rock-salt MgO", "formula": "MgO", "space_group": "Fm-3m", "defect": "an interstitial O", "symbol": "O_i", "level": "(+1/0)", "series": ["Capture at the levels of O_i in rock-salt MgO", "Capture at the (+1/0) level of O_i in rock-salt MgO, alone and with a neighbouring defect", "Capture at the (+1/0) level of interstitials in rock-salt MgO", "Capture at the (+1/0) level of interstitial O, in several hosts"], "method": "Every value is calculated by DFT, and not measured, in our plane-wave PAW DFT code. Each is under its method's name: the screened hybrid HSE06; DD-r²SCAN, which is r²SCAN with a share of 1/ε∞ = 0.333 of unscreened exact exchange; the middle-range hybrid HISS; or plain r²SCAN, whose gap is too narrow. The cell has 160 sites, on r²SCAN's lattice, with one mean-value k-point and smooth cutoffs centred on 510 eV (HSE06 and HISS) and 540 eV (DD-r²SCAN and r²SCAN). Each charge's start came from a search of many sites, shapes and spins in r²SCAN and HSE06. HSE06 relaxed those starts. To find two states that a downhill path joins, one charge's structure is then given the other charge and relaxed. Each method relaxed both states at those spins, and followed each along the line through the minima, with closed shells kept unpolarised. Lower electronic states were searched for at both minima's structures, and not at the other points. The points take a looser SCF tolerance than the default, which moved a test's energy by under 0.2 meV. Where the carrier leaves its orbital on the defect, the difference of the two curves is extended as a straight line. Levels have Kumagai and Oba's correction (Phys. Rev. B 89, 195205), and count from that method's own band edges. The ions beyond the cell are added, as a second vibration that a point charge displaces, to the relaxation energies, Huang–Rhys factors, light, barriers and cross-sections. Cross-sections follow Alkauskas, Yan and Van de Walle (Phys. Rev. B 90, 075202), on each method's anharmonic curves. All take HSE06's electron–phonon coupling with the bands within 26 meV of the edge, uncorrected for the cell's charge, and a point charge's Sommerfeld factor at HSE06's harmonic mean mass. That analysis is by our own code. There is no spin–orbit coupling, dispersion term, vibrational entropy or narrowing of the gap by vibrations.", "lab_check": {"result": "This kind missed most of the marks that were set before it was compared with measurements. Only its levels passed. The figures are HSE06's, mostly for Si, Ge and GaN, and no gate oxide or silicon nitride was checked.", "levels": "Passed in HSE06 and DD-r²SCAN, and missed in the other two. 55 of 57 were found, and missed by 0.13 eV on average (10% of the gap), and by up to 0.67. DD-r²SCAN's missed by 0.13, HISS's by 0.18 and r²SCAN's by 0.28. Differences within a host missed by 0.14 eV, which is 90% of their mean size, though those over 0.2 eV had the right sign in 93% of pairs. The only three in oxides (Ga₂O₃ and ZnO) were all about 0.4 eV too shallow (34 to 71% of their depth). HSE06's gaps of GaN and AlN are 8% too narrow, and the other hybrids' 5 to 16% too wide. Oxides' gaps may be further off.", "relaxation_energies": "Missed. 20 were too large by 0.17 eV on average (53% of the measured mean), as an offset and not a factor, and the other hybrids' were larger still. In GaN about 0.07 eV of that comes from how the measured ones are defined. Changes within a host were good to 28%, and those over 0.1 eV had the right sign in 96% of pairs. Ten phonon energies were 37% too low, largely as they leave out the ions beyond the cell.", "light": "Missed. All 16 energies were too low, by 0.45 eV on average (17%; DD-r²SCAN's missed by 12% and HISS's by 11%) and by up to 1.3 in ZnO, though changes over 0.2 eV within a host all had the right sign. Ten widths in GaN were within 11% on average, but their order was unreliable.", "cross_sections": "Missed badly. 30 of 44 got a value. The 16 that release under three times their relaxation energy were off by a median factor of 10, and by up to 10⁵. The other 14 were off by a median factor of about 6,000, and by up to 10¹⁰ or more, nearly all too low, as were all 7 at attractive centres.", "barriers": "Missed. The cross-sections' own had a value for only 11, which missed by 0.02 eV on average, or as much as their size. Of the 16 classical barriers on the curves, 8 were under 0.1 eV, and the rest were 0.12 to 2.3 eV. So a high barrier or a small cross-section here doesn't show that the real capture is slow."}, "known_error": "A random sample, of 69 levels of 25 defects, was repeated in HSE06 in a cell about twice as large, at one k-point. In gaps over 2 eV the levels moved by 0.3% of the gap on average, the relaxation energies by 1.5% of their mean and the barriers by 5% of theirs. In narrower gaps those were 1.3%, 7% and 27%, the last mostly in a few cases. Cross-sections typically moved under twofold, but at worst by over 10⁵ (in Ge). By the later, fuller set of those repeats, about one in nine distances between the minima, and one in seven Huang–Rhys factors, moved by 10% or more. Searching 26 crossings in all coordinates changed their barriers by about 20% of their mean, and lowered 5 by over 0.1 eV. In a small cell, VASP's HSE06 repeated 172 sums of the two relaxation energies to 0.3% of their mean in the wider gaps, and to 0.5% in the narrower. In one more it ended in another electronic state, and was 55% higher. A barrier that rests on an extended curve is rough. Searching 47 defects again, with three times the random moves, found a state that was over 0.1 eV lower at 5 of their 154 stable charges (3%), all in oxides.", "definitions": "Q is the mass-weighted distance along the straight line from the higher charge's minimum (x = 0) to the lower's (x = 1). A charge's relaxation energy is its energy at the other's structure above its own minimum. Its phonon energy is from the cell's curvature along Q about that minimum, and its Huang–Rhys factor counts the phonons in its relaxation. A barrier on the curves is the least classical energy at which the two states meet, with the carrier at its band's edge. Tunnelling or a crossing off the line can make a real activation energy far lower, and a repulsive centre's field adds to it. Marcus's is (released − λ)²/4λ, for the mean relaxation energy λ, where the two are within twofold. A capture is inverted if it releases more than the final charge's relaxation energy. Light's energies are vertical ones, between the level and that band's edge. They're given where they lie in the gap and both charges keep the carrier on the defect, and don't show that it glows. A width is at half height, for a Gaussian. It takes one vibration along the line for all those in the cell, and so is narrower than they would give wherever soft and stiff ones both take part. A cross-section is for direct capture by many phonons alone, into one final structure, and is the coefficient over √(3kT/m), with the density-of-states mass. It leaves out capture through excited or hydrogen-like states, other vibrations, Auger capture and light, so a real one can be far larger. The carrier is taken to be in its band, though many oxides trap holes by themselves. A host's atom between the sites, with an empty site beside it, has sometimes just swung aside by about 1 Å, with its bonds whole. A small v is a vacancy.", "notes_with_values_in_HSE06_unless_they_name_another_method": ["Some of these results are doubtful; see the notes after them."], "band_gap_eV": {"HSE06": 6.54, "DD-r²SCAN": 8.62, "HISS": 7.81, "r²SCAN": 5.69}, "level_above_valence_band_eV": {"HSE06": 0.57, "DD-r²SCAN": 1.49, "HISS": 0.95, "r²SCAN": 0.08}, "distance_between_the_minima_u½Å": {"HSE06": 1.53, "DD-r²SCAN": 1.89, "HISS": 1.91, "r²SCAN": 1.11}, "longest_move_of_an_atom_Å": {"HSE06": 0.18, "DD-r²SCAN": 0.24, "HISS": 0.24, "r²SCAN": 0.11}, "part_of_each_relaxation_energy_from_ions_beyond_the_cell_eV": 0.42, "states": [{"charge": 1, "net_spin_μB": 1, "structure_in_HSE06": "One O lies 0.65 Å from a 6-fold site of O, with 1 O at 1.30 Å and 3 Mg at 1.96 to 2.12 Å. Of the host's other atoms, these have drawn apart: Mg–O from 2.10 to 2.79 Å and Mg–O from 2.10 to 2.80 Å.", "relaxation_is_a_rough_one_from_an_extended_curve_in": "HSE06 and r²SCAN", "relaxation_energy_eV": {"HSE06": 1.09, "DD-r²SCAN": 1.37, "HISS": 1.36, "r²SCAN": 0.75}, "phonon_energy_meV": {"HSE06": 47, "DD-r²SCAN": 42, "HISS": 42, "r²SCAN": 47}, "Huang_Rhys_factor": {"HSE06": 19.0, "DD-r²SCAN": 27.0, "HISS": 27.0, "r²SCAN": 12.0}}, {"charge": 0, "net_spin_μB": 0, "structure_in_HSE06": "One O lies 0.70 Å from a 6-fold site of O, with 1 O at 1.40 Å and 3 Mg at 1.93 Å.", "relaxation_energy_eV": {"HSE06": 1.44, "DD-r²SCAN": 1.79, "HISS": 1.79, "r²SCAN": 0.95}, "phonon_energy_meV": {"HSE06": 68, "DD-r²SCAN": 70, "HISS": 70, "r²SCAN": 63}, "Huang_Rhys_factor": {"HSE06": 20.0, "DD-r²SCAN": 24.0, "HISS": 24.0, "r²SCAN": 13.0}}], "electron_capture": {"reaction": "O_i(+1) + e⁻ → O_i(0)", "centre": "attractive", "energy_released_eV": {"HSE06": 5.97, "DD-r²SCAN": 7.13, "HISS": 6.86, "r²SCAN": 5.61}, "barrier_rests_on_an_extended_curve_in": "HSE06 and r²SCAN", "barrier_on_the_curves_eV": {"HSE06": "over 2.5", "DD-r²SCAN": "not found, as the level stops moving", "HISS": "not found, as the level stops moving", "r²SCAN": "over 2.5"}, "Marcus's_barrier_eV": {"HSE06": "over 2.5", "DD-r²SCAN": "over 2.5", "HISS": "over 2.5", "r²SCAN": "over 2.5"}, "emitted_light_eV": {"HSE06": 4.54, "DD-r²SCAN": 5.34, "HISS": 5.07, "r²SCAN": 4.66}, "its_width_at_0_K_eV": {"HSE06": 0.73, "DD-r²SCAN": 0.72, "HISS": 0.71, "r²SCAN": 0.64}, "absorbed_light_that_frees_the_carrier_eV": {"DD-r²SCAN": 8.51}, "doubts_on_the_cross_section": "In HSE06 the capture releases over three times its relaxation energy, where one vibration gives far too little, and other routes usually take over. An attractive centre often captures much faster through its hydrogen-like states.", "direct_multiphonon_cross_section_at_300_K_cm²": {"HSE06": "under 1e-24", "r²SCAN": "under 1e-24"}, "in_HSE06": {"coupling_eV_per_u½Å": 0.12, "coupling_taken_at": "O_i(+1)", "Sommerfeld_factor_at_300_K": 9.9}}, "hole_capture": {"reaction": "O_i(0) + h⁺ → O_i(+1)", "centre": "neutral", "energy_released_eV": {"HSE06": 0.57, "DD-r²SCAN": 1.49, "HISS": 0.95, "r²SCAN": 0.08}, "barrier_rests_on_an_extended_curve_in": "HSE06, DD-r²SCAN, HISS and r²SCAN", "barrier_on_the_curves_eV": {"HSE06": 0.08, "DD-r²SCAN": 0.0, "HISS": 0.05}, "Marcus's_barrier_eV": {"HSE06": 0.1, "DD-r²SCAN": 0.0, "HISS": 0.06, "r²SCAN": 0.17}, "emitted_light_eV": {"DD-r²SCAN": 0.12}, "absorbed_light_that_frees_the_carrier_eV": {"HSE06": 2.0, "DD-r²SCAN": 3.28, "HISS": 2.74, "r²SCAN": 1.04}, "doubts_on_the_cross_section": "The coupling along the line is very weak, as it is where symmetry forbids it, so other vibrations, or a band just past the edge, may carry the capture.", "direct_multiphonon_cross_section_at_300_K_cm²": {"HSE06": 4e-18, "DD-r²SCAN": 5.5e-17, "HISS": 1.4e-17, "r²SCAN": 1.1e-19}, "its_range_among_the_hybrids_in_decades": 1.1, "in_HSE06": {"coupling_eV_per_u½Å": 0.0025, "coupling_taken_at": "O_i(+1)", "Sommerfeld_factor_at_300_K": 1.0, "coefficient_at_300_K_cm³_per_s": 3.1e-11, "cross_section_cm²": {"150 K": 4.7e-18, "450 K": 4.3e-18}, "its_activation_energy_near_300_K_eV": 0.0}}, "agreement_between_methods": {"the_level_lies": {"in the gap's lower half": "HSE06, DD-r²SCAN, HISS and r²SCAN"}, "the_lower_barrier_on_the_curves_is": {"the hole's": "HSE06 and r²SCAN"}, "the_electron's_capture_is": {"inverted": "HSE06, DD-r²SCAN, HISS and r²SCAN"}, "the_hole's_capture_is": {"not inverted": "HSE06, HISS and r²SCAN", "inverted": "DD-r²SCAN"}, "range_of_λ_among_the_hybrids_as_percent_of_its_mean": 22}, "atoms_in_HSE06": {"orbital_that_takes_the_carrier": "By Löwdin's projections at x = 0.5 and one k-point, which can make like atoms differ, it has 31% on O2 (mostly p), 31% on O1 (mostly p), 8% on O7 (mostly p) and 8% on O3 (mostly p), and 3% on the half of the atoms that is furthest from the defect.", "bonds_and_near_distances_that_change_most_Å_from_+1_to_0": ["Mg4–O2 2.123 → 1.925", "Mg3–O1 2.123 → 1.926", "Mg3–O2 2.579 → 2.718", "O1–Mg4 2.579 → 2.717", "O1–O2 1.303 → 1.397", "Mg5–O6 2.107 → 2.049"], "columns": "atom | place at x = 0, in Å from the defect's middle | move to x = 1, in Å | moments at x = 0 and 1, in μB | Bader charges likewise", "nearest_atoms": ["O1 | 0.00 0.00 0.00 | 0.03 -0.03 0.17 | 0.36 0.00 | -0.58 -0.90", "O2 | 0.86 -0.86 -0.46 | -0.03 0.03 -0.17 | 0.36 0.00 | -0.58 -0.90", "Mg1 | -1.89 -0.45 -0.22 | 0.07 0.03 0.01 | 0.00 0.00 | 1.73 1.74", "Mg2 | 0.44 1.89 -0.22 | -0.03 -0.07 0.01 | 0.00 0.00 | 1.73 1.74", "Mg3 | 0.41 -0.42 2.04 | 0.00 0.00 -0.02 | 0.01 0.00 | 1.74 1.74", "O3 | -1.72 1.72 -0.22 | -0.04 0.03 0.00 | 0.04 0.00 | -1.69 -1.73", "Mg4 | 0.45 -0.45 -2.50 | 0.00 0.00 0.02 | 0.01 0.00 | 1.74 1.74", "O4 | 0.43 1.70 1.90 | 0.00 0.05 0.05 | 0.03 0.00 | -1.71 -1.73", "O5 | -1.70 -0.43 1.90 | -0.05 0.00 0.05 | 0.03 0.00 | -1.71 -1.73", "O6 | 0.43 -2.56 -2.36 | 0.00 -0.05 -0.05 | 0.03 0.00 | -1.71 -1.73", "O7 | 2.58 -2.58 -0.24 | 0.04 -0.03 0.00 | 0.04 0.00 | -1.69 -1.73", "Mg5 | 0.43 -4.67 -2.36 | 0.00 0.01 0.00 | 0.00 0.00 | 1.74 1.74"]}, "curves_in_HSE06": {"columns": "x | Q in u½Å | the cell's energy in eV above its own minimum, of O_i(+1) | of O_i(0). Brackets mark a point that the curve leaves out, as one charge's electrons are changing their state there or before it, and a dash one that wasn't obtained.", "points": ["-2.05 | -3.13 | 2.642 | (5.889)", "-1.56 | -2.38 | 1.439 | (4.409)", "-1.02 | -1.56 | 0.598 | 3.100", "-0.47 | -0.72 | 0.129 | 1.920", "0.00 | 0.00 | 0.000 | 1.018", "0.25 | 0.38 | 0.039 | 0.613", "0.50 | 0.76 | 0.159 | 0.290", "0.75 | 1.15 | 0.359 | 0.077", "1.00 | 1.53 | (0.606) | 0.000", "1.34 | 2.05 | (0.893) | 0.161", "1.65 | 2.53 | – | 0.617", "1.97 | 3.01 | – | 1.414", "2.29 | 3.50 | – | 2.615"]}, "host_crystal": {"primitive_cell_Å": ["2.1019 -2.1019 0.0000", "-2.1019 0.0000 -2.1019", "2.1019 2.1019 0.0000"], "supercell_matrix": [[1, 4, 5], [-1, -2, 3], [3, -2, -1]], "nearest_image_Å": 12.6, "means_over_directions_in_r²SCAN": {"optical_permittivity": 3.01, "static_permittivity": 9.8, "mean_longitudinal_optical_phonon_meV": 89}, "masses_of_one_band_and_valley_in_HSE06": {"electron": {"density_of_states": 0.36, "harmonic_mean": 0.36}, "hole": {"density_of_states": 2.3, "harmonic_mean": 0.86}}}, "notes_on_the_results": {"notes_with_values_in_HSE06_unless_they_name_another_method": ["In DD-r²SCAN and HISS the level stops moving along the line before it reaches the conduction band. An excited state, which an extended curve may follow, or other motions could still take it there, so this doesn't show that electrons are captured slowly.", "In HISS the carrier changes its orbital on the defect between the minima. The curves keep to one orbital, so barriers beyond that change are less sure."]}, "run_times": ["HSE06 relaxation and search for lower electronic states in our DFT code, 3 runs (161 atoms): 16 to 22 s each on one H100.", "HSE06 in our DFT code: both charges' relaxations, the points of both curves, and the searches for lower electronic states (161 atoms): 163 s on one H100.", "HSE06 relaxation of the perfect supercell, and band edges in the primitive cell, in our DFT code (160 atoms): 14 s on one H200.", "HSE06 electron–phonon couplings with the band edges in our DFT code (161 atoms): 112 s on one H100.", "DD-r²SCAN in our DFT code: both charges' relaxations, the points of both curves, and the searches for lower electronic states (161 atoms): 244 s on one H100.", "DD-r²SCAN relaxation of the perfect supercell, and band edges in the primitive cell, in our DFT code (160 atoms): 20 s on one H200.", "HISS in our DFT code: both charges' relaxations, the points of both curves, and the searches for lower electronic states (161 atoms): 239 s on one H100.", "HISS relaxation of the perfect supercell, and band edges in the primitive cell, in our DFT code (160 atoms): 35 s on one H200.", "r²SCAN in our DFT code: both charges' relaxations, the points of both curves, and the searches for lower electronic states (161 atoms): 638 s on 32 vCPUs (AMD EPYC 9755).", "r²SCAN relaxation of the perfect supercell, and band edges in the primitive cell, in our DFT code (160 atoms): 13 s on 32 vCPUs (AMD EPYC)."]}